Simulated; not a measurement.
{"formula": "Sr5Ti2N6", "space_group": "C2/c", "property": "point defect", "of": {"defect": "Al on Ti's site"}, "method": {"name": "r²SCAN supercell at one k-point, searched from several starting structures in PBEsol, relaxed in VASP, given its energies by single points in our DFT code, corrected for its size, and set against HSE06's band edges", "program": "VASP 6.6.1 for the supercells' structures, with our DFT code for their energies, our DFT code for the band edges and the permittivity, and pydefect 0.10.1 for the correction", "known_error": "Twenty-four acceptors' levels were 0.26 eV from measured ones on average, and mostly too deep, and localised holes were up to 0.8 eV too deep; formation energies were 0.5 eV off for Schottky and Frenkel pairs, nearly all in halides, and a like calculation of neutral oxygen vacancies was 0.8 eV off. All those tests but the oxygen vacancies' had VASP's energies for the supercells, and not our DFT code's. The cells weren't relaxed again in our DFT code, which would usually change the energies only slightly. A capture's relaxation and emission peak are more sensitive to that."}, "notes": ["Charges from +3 to −1 were calculated, in a supercell of 78 atoms whose images lie 10.6 Å apart. There, at one mean-value k-point, away from Γ, VASP relaxed 16 defect structures with PBEsol, and then, with r²SCAN, the best at each charge that the defect held. A relaxation stops, often at its first step in the second functional, once it is predicted to gain under 4 meV more in the first or 8 meV in the second, and that gain is counted. One that runs out of steps may have up to 50 meV left. The size correction (after Kumagai and Oba) uses a static permittivity of 15.0 to 19.2 by axis.", "The remaining notes are on the crystal's structure and ground state.", "The gap in r²SCAN is typically 20 to 30% too narrow, by our tests."], "caution": "Some of these results are doubtful; see the notes after them.", "structure": {"cell": {"a": 10.581, "b": 6.826, "c": 13.593, "beta": 101.83}, "sites": [["Sr", "4e", 0, 0.1426, 0.25], ["Sr", "8f", 0.0402, 0.2371, 0.0012], ["Sr", "8f", 0.1559, 0.3812, 0.7213], ["Ti", "8f", 0.224, 0.3905, 0.4285], ["N", "8f", 0.0555, 0.4847, 0.3761], ["N", "8f", 0.1479, 0.0261, 0.6444], ["N", "8f", 0.2121, 0.1044, 0.4266]], "relaxed_in": "r²SCAN", "starting_structure": "a calculated one from the Materials Project"}, "values": {"host_band_gap_eV": 2.59, "stable_charges": null, "transition_levels": [{"charges": "+2/+1", "above_valence_band_eV": null, "below_conduction_band_eV": null}, {"charges": "+1/0", "above_valence_band_eV": null, "below_conduction_band_eV": null}, {"charges": "0/-1", "above_valence_band_eV": null, "below_conduction_band_eV": null}], "formation_energy_with_fermi_level_at_valence_band_top_eV": {"+2": null, "+1": null, "0": 1.22, "-1": 1.88}, "formation_energy_with_fermi_level_in_mid_gap_eV": 0.58, "growth_for_these_energies": {"favours_the_defect": "most", "chemical_potentials_from_elements_at_0_K_eV": {"Al": -2.5, "Ti": -3.77}, "in_equilibrium_with": ["the phases into which the crystal would decompose, in its place", "N₂ gas at 1000 K and 1 bar", "solid Sr₄TiN₄ from the Materials Project", "solid SrTiN₂ from the Materials Project", "solid Sr₃Al₂N₄ from the Materials Project"]}, "unpaired_electrons": {"+2": null, "+1": 0, "0": 1, "-1": 0}, "capture_of_a_carrier": {"charge_before": 0, "captures": "electron", "zero_phonon_line_eV": 1.94, "relaxation_energy_eV": 0.47, "mean_phonon_energy_meV": 50, "huang_rhys_factor": 9.4, "classical_barrier_to_nonradiative_capture_eV": 1.15, "emission_peak_if_radiative_eV": 1.47, "emission_width_at_300_K_eV": 0.42}}, "ground_state": {"method": "r²SCAN", "program": "our DFT code", "energy_above_hull_meV_per_atom": 35, "magnetic_order": "none"}, "notes_on_the_results": {"notes": ["Aligned by the mean electrostatic potential, HSE06's valence-band top lies 0.44 eV below r²SCAN's, and its conduction-band bottom 0.11 eV above r²SCAN's, whose gap is 2.04 eV with the supercell's settings. Unless it is said below, a deep level stays put while those edges move, so its depth changes by that edge's shift.", "The formation energies and levels are from single points in our DFT code with r²SCAN, at the same k-point, on the structures that VASP relaxed: the perfect cell's and the defect's at charges of +3, +2, +1, 0 and −1, and also as the trapped hole distorts it. The elements' energies are our DFT code's too, as the chemical potentials are. The structures, the spins, the orbitals that decide which states count and the relaxation that follows a capture are VASP's. So are r²SCAN's own gap and band edges above.", "At the level (0/−1) the hole is localised on a single N (one with 1 Al and 5 Sr neighbours). Its energy is taken from the orbital that it empties, in the distorted cell with that orbital filled, since r²SCAN would spread it out, and moves with the valence-band top from r²SCAN to HSE06.", "At a charge of −1, it has 4 N at 1.87 to 2.03 Å, where Ti had 4 N at 1.89 to 1.96 Å. At a charge of +2, with one unpaired electron and 83% of the atoms' spin on two N, it has 4 N at 1.83 to 1.90 Å, where Ti had 4 N at 1.89 to 1.96 Å, and lies 0.4 Å off the site, and one N atom has moved 1.9 Å off its site, and two N have formed a bond of 1.45 Å. At a charge of 0 the defect has the localised hole. 47% of its orbital is on one N, with 17% on another N nearby. The first N's bond to Al, of 1.87 Å, hardly changes, and its 5 bonds to Sr, of 2.50 to 2.79 Å, lengthen by between 0.01 and 0.14 Å.", "These energies put the crystal 20 meV per atom above its competing phases of other formulas, which is within the functional's error, so it is taken as level with them, which narrows the chemical potentials' range or fixes them.", "At a charge of 0 the defect can capture an electron from the conduction-band bottom, which frees 1.94 eV. The atoms then move, by 2.0 amu^½ Å in mass-weighted distance, and give 0.47 eV to phonons, so the emission peaks at 1.47 eV. Of that relaxation, 0.21 eV is the correction for the cell's size, mostly for the ions' polarisation beyond it. The motion and its forces are only those within the cell. By the forces that set off that motion, the phonons' mean energy is 50 meV, and so the Huang–Rhys factor is 9.4. That makes the band 0.36 eV wide at half its height in the cold, and 0.42 eV at 300 K. The two states' parabolas cross 1.1 eV up, which is the classical barrier to capture without light. Any error in HSE06's gap passes into these energies. Stiff modes rule the phonons' mean energy, so the Huang–Rhys factor is a lower bound. In our tests in GaN, this method's emission peaks were 0.15 to 0.9 eV too low.", "The closed shell at a charge of +1 came out unstable beside a stable open one, from whose structure it wasn't started. So a lower form or spin of it may have been missed, and its energy and levels aren't settled.", "N₂ is taken as no richer than at 1000 K and 1 bar, and all else is at 0 K. With the Fermi level less than 0.71 eV below the conduction-band bottom its energy is below zero, so it would form until it had pushed the Fermi level back.", "Its structure at a charge of +1 isn't described here, and may differ by bonds that are broken or made. Only the nearest neighbours are listed, so longer bonds may be left out. HSE06 often makes so wide a gap too narrow, by a few tenths of an eV or, in the widest, by over 2 eV, so levels may lie further from one edge or both than is given, and one just inside the true gap may be missed. The edges' error also passes into the formation energies of charged states, and of those with a shallow or localised carrier.", "With two or more holes, this defect may have a lower structure than the search found, since the atoms around it can then bond or move in more ways than were tried. So the values that this is likeliest to change aren't given, and the others are for the structures that were found.", "The remaining notes are on the crystal's structure and ground state.", "The crystal lies 35 meV per atom above another structure of this formula, one built by analogy with a form of Ba₅Ti₂N₆, in space group P-1."]}, "run_times": {"this_property": ["Our DFT code, r²SCAN single point (26 atoms, 24 k-points): 22 s on 4 vCPUs (Intel Xeon).", "Our DFT code, HSE06 single point with band energies (26 atoms, 30 k-points, bands at 1 k-point): 3.3 min on 32 vCPUs (Intel Xeon).", "Our DFT code, r²SCAN single point with band energies (26 atoms, 42 k-points, bands at 4 k-points): 16 s on 16 vCPUs (Intel Xeon).", "Our DFT code, r²SCAN DFPT Γ-point phonons, permittivity and Born charges with their ground state (26 atoms, 32 k-points, further k-points of its own for the field's response): 3.8 min on 16 vCPUs (Intel Xeon).", "pydefect, finite-size charge corrections, 26 runs: 1 to 5 s each on 4 vCPUs, summing to 73 s.", "Our DFT code, r²SCAN single point, 7 runs (78 atoms, 1 k-point): from 34 s (charged cell) to 98 s (spin-polarised, charged cell) on 4 vCPUs (Intel Xeon), summing to 6.2 min.", "Our DFT code, r²SCAN single point with band energies (26 atoms, 42 k-points, bands at 13 k-points): 56 s on 4 vCPUs (Intel Xeon).", "Its runs, timed or not, include those on the perfect crystal, and any on an element, but not those behind its hull of competing phases."]}}